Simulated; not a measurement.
{"formula": "CdSnAs2", "space_group": "I-42d", "property": "an insulator's gap by self-consistent GW, with excitons in the screening", "method": {"name": "QSGW with the vertex, starting from the crystal as relaxed in HSE06", "program": "VASP 6.6.1; our DFT code", "as_run": ["QSGW with the vertex, by VASP on top of our DFT code's G₀W₀, on the structure that HSE06 relaxed in our DFT code, without spin–orbit coupling or phonons. Starting from HSE06, the levels and orbitals are iterated in both G and the screening, first plainly and then with the attraction between electrons and holes in the screening."], "by_quantity": ["band gap, least direct gap: QSGW with the vertex"], "in_general": "Quasiparticle self-consistent GW, with a vertex that adds the attraction between electrons and holes to its screening, and so removes most of plain QSGW's excess. A like method missed measured gaps by 0.3 eV on average over 101 crystals (Großmann and colleagues, 2025). Spin–orbit coupling and phonons, which both narrow gaps, are left out. Our DFT code calculates the first step and VASP the further cycles. Our own scripts extrapolate the first step in plane waves and k-points, add the cycles' change, corrected for their coarse mesh, and interpolate onto denser bands."}, "notes": ["Spin–orbit coupling on Sn can narrow the gap by tenths of an eV or more where its p or d states form a band edge, above all a degenerate one."], "structure": {"cell": {"a": 6.145, "c": 12.025}, "sites": [["Cd", "4a", 0, 0, 0], ["Sn", "4b", 0, 0, 0.5], ["As", "8d", 0.2558, 0.25, 0.125]], "relaxed_in": "HSE06", "starting_structure": "a calculated one from the Materials Project"}, "values": {"band_gap_by_QSGW_with_the_vertex_in_eV": 0.26, "least_direct_gap_by_QSGW_with_the_vertex_in_eV": 0.26}, "notes_on_the_results": {"notes": ["QSGW with the vertex, by VASP on top of our DFT code's G₀W₀, on the structure that HSE06 relaxed in our DFT code, without spin–orbit coupling or phonons. Starting from HSE06, the levels and orbitals are iterated in both G and the screening, first plainly and then with the attraction between electrons and holes in the screening.", "Band gap by QSGW with the vertex: 0.26 eV, direct, at Γ.", "Between the two edge states HSE06 gives a gap of 0.22 eV, one step of GW from it gives 0.24, QSGW gives 0.27 and QSGW with the vertex gives 0.26.", "Convergence: the first step is our DFT code's, extrapolated in its k-mesh and basis, with a remainder that is fitted to higher cutoffs in small cells. What the cycles add to it is VASP's, on 8 k-points with the screening cut off at 100 eV. A cutoff of 140 eV with more empty bands iterated, on a coarser mesh, changes that by +0.01 eV, which is included. The vertex's step is from 8 k-points, with 36 filled bands and 34 empty ones. The numerical error is about ±0.09 eV, its largest part from the first step's extrapolations."], "on_the_method": {"caveats": ["The vertex's step is from 8 k-points, with 36 filled bands and 34 empty ones. The numerical error is about ±0.09 eV, its largest part from the first step's extrapolations."], "uncertainty_of_the_calculation": {"band gap": "0.09 eV"}}}, "run_times": {"this_calculation": ["Our DFT code, G₀W₀@HSE06 quasiparticle energies with their ground state, 4 runs (8 atoms): from 3.8 min (32 k-points, 580 bands, 100 eV screening cutoff) to 64 min (16 k-points, 1,165 bands, 165 eV screening cutoff) on 16 vCPUs, summing to 88 min.", "Our DFT code, G₀W₀@HSE06 quasiparticle energies with their ground state (8 atoms, 16 k-points, 580 bands, 100 eV screening cutoff): 38 min on 4 vCPUs (Intel Xeon).", "Our DFT code, G₀W₀@HSE06 quasiparticle energies with their ground state (8 atoms, 16 k-points, 2,233 bands, 260 eV screening cutoff): 25 min on 60 vCPUs (AMD EPYC).", "Our DFT code, G₀W₀@HSE06 quasiparticle energies with their ground state, stopped by an error (8 atoms, 4 k-points, 100 eV screening cutoff): 1.9 min on 4 vCPUs (AMD EPYC).", "Our DFT code, r²SCAN single point with band energies (8 atoms, 200 k-points, bands at 11 k-points): 22 s on 4 vCPUs (Intel Xeon)."]}}